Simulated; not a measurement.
{"material": "amorphous Ti₈₃Si₁₇ oxide", "family": "optical oxide films and glasses", "design": {"base": "Ti", "second": "Si", "second_percent": 17, "third": null, "third_percent": 0, "fourth": null, "fourth_percent": 0}, "nominal_atomic_percent": {"O": 66.67, "Si": 5.67, "Ti": 27.67}, "method": "One cell of this glass, which learned potentials quenched from the melt and DFT then relaxed. One cell's values scatter about the glass's. Springs kept the hot anions from pairing. So fast a quench leaves more disorder than a real glass has, and the composition may really crystallise or unmix. VASP then calculated the cells in r²SCAN+rVV10 at one k-point, without spin. A cell counts as relaxed if no force is over 0.15 eV/Å. A learned potential proposes how the ions follow a strain or a field, and directions in which it slides are pinned. That can leave one cell's modulus a fifth too high. The moduli are Voigt's averages, an upper bound. Neighbours are counted within 1.32 times the cation's usual distance to its three nearest anions, and their means are over the cations. The mean bond length averages each kind of bond's median. The formation energy is from the elements' crystals and molecules, whose runs had their own cutoff and k-meshes, with no correction. The electrons' responses are plain r²SCAN's. The spectrum is of independent electrons on a finer mesh, with the empty bands raised by HSE06's shift. Tauc's line is fitted where α is 30,000 to 200,000 per cm, and no gap is given where it ends well below the cells' lowest transitions. The index is at 633 nm, from ε∞ in a finite field, with that spectrum's dispersion.", "check_against_measurements": {"summary": "Against measurements on dense films and bulk glasses of oxides and oxynitrides, this method's mean error, and its root-mean-square error in a change, were: density 1% low and 5% (45 cases); Young's modulus 18% low and 21% (29 cases); index 1% high and 3% (34 cases); dielectric constant κ 3% low and 37% (76 cases); Tauc gap 13% low and 23% (31 cases, and 1 with no value). Over amorphous materials of all sorts, they were 1% high and 2% for 50 bond lengths, and 1% high and 13% for 53 coordination numbers. No formation energy or thermal conductivity was compared.", "properties": {"density": {"bar": "met", "least_change_taken_as_resolved": "12%"}, "Young's modulus": {"bar": "missed, with an error in a change of 21% (23% among films), against a bar of 11% and 64% for predicting no change", "least_change_taken_as_resolved": "26%"}, "refractive index": {"bar": "missed, with an error in a change of 4.1% among films, against a bar of 3.5% and 19% for predicting no change", "least_change_taken_as_resolved": "7%"}, "dielectric constant κ": {"bar": "missed, with an error in a change of 37% (45% among films), against a bar of 15% and 90% for predicting no change", "least_change_taken_as_resolved": "57%"}, "Tauc gap": {"bar": "missed, with an error in a change of 23%, against a bar of 9% and 39% for predicting no change", "least_change_taken_as_resolved": "26%"}, "mean bond length": {"bar": "missed, with an error in a change of 2.7% among films, against a bar of 2% and 22% for predicting no change", "least_change_taken_as_resolved": "4%"}, "mean coordination number": {"bar": "missed, with an error in a change of 13% (15% among films), against a bar of 10% and 69% for predicting no change", "least_change_taken_as_resolved": "17%"}}}, "atoms_in_the_cell": {"O": 66, "Si": 5, "Ti": 28}, "density_g_per_cm3": 3.575, "youngs_modulus_gpa": 112.754, "mean_coordination": 5.182, "mean_bond_length_angstrom": 1.892, "formation_energy_ev_per_atom": -3.22, "bulk_modulus_gpa": 89.536, "shear_modulus_gpa": 43.699, "failures": [], "structure_from_the_learned_potential": {"cubic_cell_side_angstrom": 10.53, "positions_angstrom": {"O": [[0.562, 8.739, 9.345], [9.387, 7.496, 8.0], [3.326, 9.344, 8.594], [2.664, 7.113, 9.844], [4.14, 1.235, 4.228], [3.321, 9.496, 0.554], [7.222, 0.911, 7.837], [9.162, 1.009, 3.171], [2.658, 5.591, 3.697], [9.474, 6.438, 2.937], [3.273, 4.725, 0.267], [2.667, 0.47, 2.513], [1.175, 5.949, 8.364], [5.714, 0.036, 10.155], [5.142, 5.443, 2.63], [5.644, 3.737, 10.111], [8.236, 3.466, 4.128], [7.048, 7.928, 2.175], [3.618, 8.526, 4.135], [1.171, 2.238, 4.042], [0.546, 4.472, 4.913], [0.671, 3.544, 10.173], [1.034, 3.114, 7.456], [4.271, 1.232, 8.169], [1.315, 8.359, 2.274], [3.749, 2.075, 0.278], [10.491, 0.642, 0.815], [6.498, 0.883, 5.14], [1.166, 7.319, 4.986], [3.227, 7.747, 6.829], [9.275, 1.896, 5.876], [7.72, 10.266, 1.139], [3.082, 3.404, 2.572], [5.794, 3.585, 6.807], [5.318, 7.911, 10.379], [0.811, 8.892, 6.933], [3.623, 7.346, 1.675], [8.409, 9.367, 9.282], [7.712, 4.417, 1.465], [9.928, 0.838, 8.572], [9.013, 7.312, 5.452], [4.444, 9.992, 6.117], [9.099, 9.761, 6.343], [5.621, 3.595, 4.228], [2.58, 5.365, 6.343], [1.407, 5.54, 1.631], [7.975, 2.017, 10.33], [4.823, 5.822, 8.34], [10.219, 3.74, 2.615], [2.053, 0.778, 6.363], [1.971, 1.156, 9.244], [9.544, 5.131, 6.931], [9.556, 8.407, 1.018], [6.587, 8.697, 4.684], [5.136, 9.841, 2.523], [7.199, 6.313, 7.204], [3.54, 2.949, 6.079], [5.765, 2.142, 1.947], [3.434, 3.644, 8.538], [4.83, 5.85, 5.342], [7.567, 6.732, 9.902], [9.265, 8.997, 3.579], [10.302, 6.253, 0.015], [1.059, 9.968, 4.362], [5.706, 8.482, 7.773], [7.228, 5.838, 4.041]], "Si": [[5.721, 5.218, 4.134], [3.726, 7.967, 0.15], [4.055, 3.514, 10.025], [4.245, 8.939, 7.3], [8.746, 6.518, 6.852]], "Ti": [[8.016, 0.712, 6.238], [9.089, 7.578, 9.881], [6.183, 9.151, 1.213], [0.151, 7.062, 1.75], [3.995, 1.871, 2.332], [2.183, 0.834, 4.561], [2.591, 2.06, 7.484], [6.816, 3.028, 0.765], [2.898, 6.837, 5.14], [1.325, 5.183, 10.175], [3.82, 0.432, 9.635], [4.327, 4.672, 7.0], [1.735, 7.812, 8.315], [5.29, 2.411, 5.509], [2.908, 9.143, 2.5], [10.529, 8.72, 5.189], [0.36, 1.655, 9.9], [9.959, 9.6, 8.073], [9.695, 2.379, 4.15], [0.791, 4.721, 6.779], [9.36, 10.187, 1.924], [8.608, 4.743, 2.956], [5.277, 9.89, 4.492], [1.34, 4.09, 3.375], [7.428, 0.427, 9.572], [3.466, 5.492, 2.042], [7.907, 7.721, 3.82], [6.194, 6.929, 8.604]]}}, "structure_relaxed_by_dft": {"cubic_cell_side_angstrom": 10.562, "positions_angstrom": {"O": [[0.565, 8.774, 9.374], [9.411, 7.518, 8.034], [3.342, 9.371, 8.615], [2.659, 7.144, 9.87], [4.156, 1.244, 4.236], [3.343, 9.521, 0.547], [7.262, 0.918, 7.859], [9.165, 1.009, 3.157], [2.673, 5.625, 3.705], [9.506, 6.452, 2.944], [3.263, 4.736, 0.262], [2.671, 0.442, 2.549], [1.182, 5.981, 8.38], [5.716, 0.026, 10.169], [5.138, 5.459, 2.638], [5.643, 3.747, 10.174], [8.317, 3.497, 4.2], [7.061, 7.926, 2.185], [3.597, 8.575, 4.156], [1.176, 2.26, 4.075], [0.563, 4.527, 4.906], [0.679, 3.57, 10.161], [1.081, 3.133, 7.417], [4.293, 1.237, 8.2], [1.322, 8.389, 2.328], [3.741, 2.077, 0.282], [10.492, 0.652, 0.792], [6.519, 0.9, 5.149], [1.165, 7.359, 5.007], [3.233, 7.767, 6.848], [9.334, 1.845, 5.874], [7.721, 10.282, 1.139], [3.085, 3.425, 2.574], [5.829, 3.614, 6.823], [5.332, 7.919, 10.409], [0.801, 8.913, 6.957], [3.625, 7.364, 1.668], [8.463, 9.425, 9.317], [7.725, 4.405, 1.511], [9.992, 0.861, 8.585], [9.013, 7.335, 5.478], [4.508, 9.997, 6.146], [9.104, 9.771, 6.385], [5.669, 3.612, 4.236], [2.595, 5.388, 6.354], [1.4, 5.55, 1.644], [7.957, 2.004, 10.376], [4.819, 5.834, 8.377], [10.251, 3.738, 2.618], [2.164, 0.762, 6.36], [1.984, 1.163, 9.258], [9.594, 5.16, 6.939], [9.598, 8.446, 1.028], [6.611, 8.749, 4.679], [5.153, 9.841, 2.533], [7.22, 6.309, 7.244], [3.587, 2.98, 6.099], [5.762, 2.131, 1.958], [3.458, 3.642, 8.561], [4.841, 5.865, 5.351], [7.601, 6.777, 9.944], [9.28, 9.008, 3.585], [10.358, 6.311, 0.021], [0.953, 10.058, 4.424], [5.72, 8.471, 7.816], [7.246, 5.856, 4.046]], "Si": [[5.737, 5.24, 4.141], [3.738, 7.985, 0.138], [4.052, 3.518, 10.061], [4.265, 8.946, 7.326], [8.766, 6.535, 6.886]], "Ti": [[8.038, 0.698, 6.256], [9.124, 7.619, 9.913], [6.202, 9.151, 1.222], [0.155, 7.101, 1.773], [3.997, 1.88, 2.35], [2.162, 0.819, 4.548], [2.616, 2.062, 7.494], [6.824, 3.03, 0.783], [2.892, 6.865, 5.152], [1.322, 5.216, 10.2], [3.826, 0.432, 9.664], [4.345, 4.688, 7.019], [1.73, 7.834, 8.323], [5.321, 2.439, 5.523], [2.943, 9.147, 2.496], [10.521, 8.74, 5.213], [0.374, 1.666, 9.921], [10.0, 9.651, 8.107], [9.733, 2.355, 4.154], [0.811, 4.752, 6.775], [9.373, 10.208, 1.912], [8.651, 4.75, 2.982], [5.304, 9.958, 4.512], [1.341, 4.122, 3.372], [7.43, 0.423, 9.602], [3.465, 5.504, 2.041], [7.919, 7.739, 3.836], [6.211, 6.92, 8.646]]}}, "run_times": ["melt and quench on the learned potential PET-MAD-S 1.6 (with VASP's single points, to correct its pressure), 6 runs (99 to 102 atoms): 6,396 to 9,887 s each on 4 vCPUs (AMD EPYC).", "r²SCAN+rVV10 relaxation in VASP, 6 runs (99 to 102 atoms): 809 to 4,167 s each on 16 vCPUs (AMD EPYC, Intel Xeon).", "r²SCAN response to a field in VASP, 4 runs (99 to 102 atoms): 723 to 3,386 s each on 16 vCPUs (AMD EPYC, Intel Xeon).", "r²SCAN+rVV10 force constants in VASP, 4 runs (99 to 102 atoms): 733 to 1,431 s each on 16 vCPUs (AMD EPYC).", "r²SCAN+rVV10 elastic constants in VASP, 6 runs (99 to 102 atoms): 1,679 to 3,418 s each on 16 vCPUs (AMD EPYC).", "HSE06 levels in VASP, 4 runs (99 to 102 atoms): 245 to 322 s each on 16 vCPUs (AMD EPYC, Intel Xeon).", "r²SCAN optical spectrum in VASP, 4 runs (99 to 102 atoms): 316 to 838 s each on 16 vCPUs (AMD EPYC, Intel Xeon).", "r²SCAN response to a field in VASP (again, by damped steps, as the Born charges had missed their sum rule) (102 atoms): 7,454 s on 16 vCPUs (AMD EPYC)."]}